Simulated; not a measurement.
{"formula": "Ta4Nb5In", "space_group": "P4/mmm", "property": "plasma frequency and Fermi velocity", "method": {"name": "r²SCAN", "program": "The DFT code and BoltzTraP2 26.3.1", "known_error": "In our tests on 28 metals, its plasma frequencies missed the measured ones by 13% in the median and were mostly too high, most of all in the magnets Fe and FeSn, at 1.7 and 2.6 times the measured."}, "notes": ["BoltzTraP2 interpolated the bands from 735 irreducible k-points. The sums over the Fermi surface are at 300 K, without spin–orbit coupling. The plasma frequency is Drude's, unscreened. All electrons are taken to have one mean free path λ, which isn't calculated. Correlations that make electrons heavier are left out."], "values": {"plasma_frequency_eV": 5.23, "rms_fermi_velocity_1e5_m_per_s": 4.44, "resistivity_times_mean_free_path_1e-16_ohm_m2": 8.41, "lowest_plasma_frequency_eV": 2.3, "highest_plasma_frequency_eV": 6.19, "resistivity_times_mean_free_path_along_best_axis_1e-16_ohm_m2": 6.08, "resistivity_times_mean_free_path_along_worst_axis_1e-16_ohm_m2": 36.4}, "structure": {"cell": {"a": 3.356, "c": 16.293}, "sites": [["Ta", "2g", 0, 0, 0.0984], ["Ta", "2g", 0, 0, 0.2995], ["Nb", "1c", 0.5, 0.5, 0], ["Nb", "2h", 0.5, 0.5, 0.2015], ["Nb", "2h", 0.5, 0.5, 0.393], ["In", "1b", 0, 0, 0.5]], "relaxed_in": "r²SCAN", "starting_structure": "a calculated one from the Alexandria database"}, "ground_state": {"method": "r²SCAN", "program": "dft", "energy_above_hull_meV_per_atom": 37, "magnetic_order": "none"}, "notes_on_the_results": {"notes": ["The plasma frequency is 6.19 eV in the ab plane and 2.30 along c, with a root mean square of 5.23. On their own k-mesh, these sums have 0.97 states per eV and atom at the Fermi level.", "The resistivity times λ is 6.08 × 10⁻¹⁶ Ω m² in the ab plane and 36.4 along c, with a harmonic mean of 8.41."]}, "run_times": {"this_property": ["r²SCAN single point with band energies (10 atoms, 288 k-points, bands at 56 k-points): 19 s on 4 vCPUs (AMD EPYC).", "r²SCAN single point with band energies, 6 runs (10 atoms, 288 k-points): from 8 s (bands at 128 k-points) to 20 s (bands at 735 k-points) on 16 vCPUs (AMD EPYC), summing to 95 s.", "BoltzTraP2, band interpolation and Boltzmann transport, 4 runs (10 atoms, 12 bands): from 5 s (56 irreducible k-points) to 11 s (735 irreducible k-points) on 4 vCPUs (AMD EPYC), summing to 27 s.", "Together these used 28 vCPU-minutes."]}}